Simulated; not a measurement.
{"formula": "SmCoIn5", "space_group": "P4/mmm", "property": "Bader charges", "method": {"name": "r²SCAN, with Bader's analysis of the density", "program": "our DFT code", "known_error": "In our tests on ten compounds of lanthanides with 4f in the core, our DFT code's charge on the lanthanide was 0.03 to 0.08 e higher than VASP's, and no other element's differed by more."}, "notes": ["Sites are numbered by element in the order of the structure's list, and are given only where an element's atoms differ by 0.05 e or more.", "A Bader charge is not an oxidation state: in a salt it's usually smaller, and in an alloy it also counts how the atoms share the space.", "Our own script averages the atoms' charges, and gives any maximum of the density on a bond between two like atoms of a non-metal or metalloid to those atoms.", "Electrons between the atoms, as in an electride, count as an atom's unless the density has a maximum there.", "The remaining notes are on the crystal's structure and ground state.", "Sm is calculated as trivalent, with its 4f electrons held in the core, so their moment and levels are left out. Its PAW file is pslibrary's, regenerated with an added f projector that was set by agreement with VASP.", "r²SCAN puts the magnetic metals Cr, Fe and Co too low in energy beside many of their compounds, so one that has been made can seem unstable, most of all where that element is among its competing phases."], "values": {"mean_charges_e": {"Sm": 1.27, "Co": -0.49, "In": -0.16}, "charges_of_unlike_sites_e": {"In1": -0.49, "In2": -0.07}, "mean_basin_volumes_Å3": {"Sm": 19.7, "Co": 15.9, "In": 24.2}}, "structure": {"cell": {"a": 4.564, "c": 7.507}, "sites": [["Sm", "1a", 0, 0, 0], ["Co", "1b", 0, 0, 0.5], ["In", "1c", 0.5, 0.5, 0], ["In", "4i", 0, 0.5, 0.3096]], "relaxed_in": "r²SCAN", "starting_structure": "a calculated one from the Open Quantum Materials Database"}, "ground_state": {"method": "r²SCAN", "program": "our DFT code", "energy_above_hull_meV_per_atom": 1, "magnetic_order_without_4f_moments": "none"}, "run_times": {"this_property": ["Our DFT code, r²SCAN single point with Bader charges (7 atoms, 576 k-points): 26 s on 4 vCPUs (AMD EPYC)."]}}